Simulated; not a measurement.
{"formula": "Sr4PdTl3", "space_group": "P4/mmm", "property": "magnetic ground state among collinear orders", "method": {"name": "r²SCAN", "program": "dft", "known_error": "On metals with no moment on V to Ni or in an f shell in our tests, it told rightly whether a magnet has a net moment or is an antiferromagnet in 4 of 7, gave moments to 7 of 18 that have no magnetic order, and made weak magnets' moments several times too large. Its competing phases and elements may have used any of our builds. Put on one zero, their energies agreed within 0.13 meV per atom in nine of ten, but about one magnetic run in fifty ended in another state."}, "notes": ["The moments are spins alone, and a site's is that within a sphere whose radius is about 0.4 of its atom's shortest bond.", "A label such as Tl1 counts that element's sites, in the structure's order.", "The values with spin–orbit coupling rest on a further run, with no atom moved and the spins started along c. All the others leave it out."], "caution": "Some of these results are doubtful; see the notes after them.", "structure": {"cell": {"a": 3.97, "c": 16.024}, "sites": [["Sr", "2g", 0, 0, 0.1108], ["Sr", "2g", 0, 0, 0.3703], ["Pd", "1c", 0.5, 0.5, 0], ["Tl", "1d", 0.5, 0.5, 0.5], ["Tl", "2h", 0.5, 0.5, 0.239]], "relaxed_in": "r²SCAN", "starting_structure": "a calculated one from the Alexandria database"}, "values": {"magnetic_order": "antiferromagnetic", "kind_of_order_is_decided_in_this_method": true, "net_moment_μB_per_formula_unit": 0.0, "site_moments_μB": {"Tl1": [0.26, -0.26], "Tl2": [0.27, -0.27]}, "with_spin_orbit": {"sizes_of_spin_moments_μB": {"Tl": 0.22}}, "without_it_on_the_same_k_points": {"sizes_of_spin_moments_μB": {"Tl": 0.26}}, "list_of_orders": [{"order": "the ground state's order (spins opposed in all of the Tl1–Tl1 pairs at 3.94 Å)", "energy_meV_per_magnetic_atom": -9.4}, {"order": "no moments", "energy_meV_per_magnetic_atom": 0}]}, "ground_state": {"method": "r²SCAN", "program": "dft", "energy_above_hull_meV_per_atom": 38}, "notes_on_the_results": {"notes": ["By their coarse meshes of k-points, the list's energies can be several meV off.", "Spins are opposed in all of the Tl1–Tl1 pairs at 3.97 Å and in all of the Tl2–Tl2 pairs at 3.97 Å. Only some starts reach its moments, and DFT often gives such a metal moments that the real one lacks, so this one's may not be real.", "This is the lowest state found from 13 collinear starts. The list's distances and energies, per Tl, are from rougher runs with fewer k-points, on the structure relaxed from parallel spins. With the two compared states relaxed and with the full k-points, this state lies 15.0 meV per Tl below the state without moments."]}}